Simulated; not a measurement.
{"property": "segregation of a dopant, solute or vacancy to a planar fault", "host": "Ru", "host_structure": "hcp", "fault": "I1 stacking fault on (0 0 0 1)", "guest": "Re on a site of Ru", "series": ["Guests on sites of Ru at the I1 stacking fault on (0 0 0 1) in hcp Ru"], "definition": "A segregation energy is that of the cell with the guest at a site, less that with it at the reference, 10.7 Å from the fault's middle. A negative one means that the fault binds the guest.", "method": "r²SCAN, with plane waves and PAW, in a fixed periodic cell of 132 sites, in which the faults lie 23 Å apart and the guest 9.4 Å from its images. The learned potential PET-MAD, which knows no charge, relaxed 15 starts, with the guest or its neighbours pushed off each site. r²SCAN relaxed every atom, from each ideal site, keeping each start's symmetry. The plane waves faded out smoothly about a cutoff of 450 eV, with Gaussian smearing of 0.2 eV, and energies are taken to zero width. It was relaxed on 4×4×1 k-points, and its energy is on 7×7×2. The DFT code's search for lower electronic states ran on each final structure, on the coarser mesh, and included magnetic ones. PBEsol and RPBE repeated the main sites as single points on r²SCAN's structures, at 360 and 360 eV. The structures were scaled by 0.996 for PBEsol and 1.011 for RPBE, which brings the pure host to that functional's own volume. There is no spin–orbit coupling, and no vibration or temperature. Neighbours are listed out to 3.22 Å, or to 1.22 times the nearest one's distance if that is more.", "known_errors": "No segregation energy has been checked directly. The changes that they imply in an intrinsic fault's energy missed their check against four measured alloys of Cu and Ag, with 5 to 10% of solute: all fell, as measured, but the median error was 75% (8 mJ/m²), and the three of Cu fell too far. Wider or longer cells, or denser k-meshes, moved the energies of ten substitutional solutes in nonmagnetic elemental metals by 0.005 eV (5%) on average, and at most by 0.02. Larger cells weren't tried in compounds. A search with three times the starts and no symmetry changed one of 13 cases drawn at random, none of them an interstitial, by over 0.01 eV. That was Ni in TiN, by 0.06, which can leave its site in several directions. A metal's expansion is an estimate, corrected by the finer mesh's stress and a guessed stiffness, and can differ by 0.05 Å from its relaxed structure's.", "doubts": ["Some of these results are doubtful; see the notes after them."], "segregation_energy_on_the_site_nearest_the_fault's_middle_eV": {"r2SCAN": 0.019, "PBEsol": 0.012, "RPBE": 0.021}, "agreement": "The methods agree on the sign. They span 0.009, or 52% of their mean size.", "lowest_site_near_the_fault": {"height_ang": -4.28, "segregation_energy_eV": {"r2SCAN": -0.026, "PBEsol": -0.022, "RPBE": -0.023}}, "sites": [{"height_ang": 0.0, "segregation_energy_eV": {"r2SCAN": 0.019, "PBEsol": 0.012, "RPBE": 0.021}, "r2SCAN": {"without_the_guest": {"stacking": "cubic", "neighbours_ang": "6 Ru at 2.673, 6 Ru at 2.704", "bader_charge_e": -0.01}, "neighbours_ang": "6 Ru at 2.674, 6 Ru at 2.703", "move_off_the_site_ang": 0.0, "bader_charge_e": 0.32, "segregation_on_the_coarser_mesh_eV": 0.034}}, {"height_ang": -2.17, "segregation_energy_eV": {"r2SCAN": 0.004, "PBEsol": 0.003, "RPBE": 0.004}, "r2SCAN": {"without_the_guest": {"stacking": "hexagonal", "neighbours_ang": "3 Ru at 2.622, 3 Ru at 2.673, 6 Ru at 2.704", "bader_charge_e": 0.0}, "neighbours_ang": "3 Ru at 2.622, 3 Ru at 2.673, 6 Ru at 2.706", "move_off_the_site_ang": 0.01, "bader_charge_e": 0.35, "segregation_on_the_coarser_mesh_eV": -0.001}}, {"height_ang": -4.28, "segregation_energy_eV": {"r2SCAN": -0.026, "PBEsol": -0.022, "RPBE": -0.023}, "r2SCAN": {"without_the_guest": {"stacking": "hexagonal", "neighbours_ang": "3 Ru at 2.622, 3 Ru at 2.643, 6 Ru at 2.704", "bader_charge_e": 0.01}, "neighbours_ang": "3 Ru at 2.619, 3 Ru at 2.650, 6 Ru at 2.706", "move_off_the_site_ang": 0.01, "bader_charge_e": 0.37, "segregation_on_the_coarser_mesh_eV": -0.022}}, {"height_ang": -8.55, "segregation_energy_eV": {"r2SCAN": 0.027}, "r2SCAN": {"without_the_guest": {"stacking": "hexagonal", "neighbours_ang": "3 Ru at 2.641, 3 Ru at 2.649, 6 Ru at 2.704", "bader_charge_e": 0.0}, "neighbours_ang": "1 Ru at 2.636, 2 Ru at 2.641, 3 Ru at 2.649, 6 Ru at 2.707", "move_off_the_site_ang": 0.01, "bader_charge_e": 0.35, "segregation_on_the_coarser_mesh_eV": 0.024}}, {"height_ang": -10.68, "role": "the reference", "stands_at_eV": 0.0, "r2SCAN": {"without_the_guest": {"stacking": "hexagonal", "neighbours_ang": "6 Ru at 2.640, 6 Ru at 2.704", "bader_charge_e": 0.0}, "neighbours_ang": "3 Ru at 2.639, 3 Ru at 2.642, 6 Ru at 2.706", "move_off_the_site_ang": 0.0, "bader_charge_e": 0.36}}], "change_in_the_fault's_energy_for_each_percent_of_those_sites_mJ_per_m2": {"about": "It's an estimate for dilute guests spread at random, with no segregation. One part sums the energies on the 5 atomic planes of Ru nearest the fault, and is uncertain by about 3.4, from the reference alone. The other is from the fault's own stress, as each per cent changes the lattice by +0.028%, taken as alike along all axes.", "r2SCAN": -0.2, "its_parts": {"from_the_sites": -0.6, "from_the_lattice": 0.4}}, "relaxation_volume_at_the_reference_from_the_cell's_pressure_r2SCAN_ang3": 1.1, "clean_fault_r2SCAN": {"energy_mJ_per_m2": 353, "expansion_along_the_normal_ang": 0.04, "volume_for_each_site_ang3": 13.52}, "perfect_crystal_r2SCAN": {"space_group": "P6_3/mmc (194)", "unstrained_cell_to_which_the_indices_refer": {"a_ang": 2.704, "b_ang": 2.704, "c_ang": 4.263, "alpha": 90.0, "beta": 90.0, "gamma": 120.0}, "bulk_modulus_at_fixed_shape_and_sites_GPa": 338}, "structures_r2SCAN": {"about": "The atoms are those nearest the guest, in Å from it, with z along the fault's normal.", "cell_ang": [[8.113, -4.684, 0.0], [0.0, 9.368, 0.0], [-1.352, 0.781, 23.483]], "at_a_height_of_0.0_ang": ["Re 0.000 0.000 0.000", "Ru 0.004 1.561 -2.170", "Ru 1.350 0.784 2.170", "Ru -1.350 -0.784 -2.170", "Ru -0.004 -1.561 2.170", "Ru -1.358 0.784 2.169", "Ru 1.358 -0.784 -2.169", "Ru 2.703 0.000 0.000", "Ru 1.351 -2.341 0.000", "Ru -2.703 0.000 0.000", "Ru -1.351 2.341 0.000", "Ru 1.352 2.342 0.000", "Ru -1.352 -2.342 0.000", "Ru 2.701 -1.559 2.172", "Ru -2.701 1.559 -2.172", "Ru -0.004 3.127 2.172", "Ru 2.710 1.560 -2.172", "Ru -2.710 -1.560 2.172", "Ru 0.004 -3.127 -2.172", "Ru 0.006 -0.003 -4.275", "Ru -0.006 0.003 4.275", "Ru 1.347 -3.900 2.172", "Ru -1.347 3.900 -2.172", "Ru 1.356 3.900 -2.172", "Ru 2.700 3.124 2.172", "Ru -2.700 -3.124 -2.172", "Ru -1.356 -3.900 2.172", "Ru 2.709 -3.124 -2.172", "Ru 4.060 -0.784 -2.172", "Ru -4.060 0.784 2.172"], "at_the_reference": ["Re 0.000 0.000 0.000", "Ru -1.349 0.779 2.127", "Ru 1.351 0.784 -2.128", "Ru -0.004 -1.562 -2.128", "Ru 1.360 0.779 2.127", "Ru 0.005 -1.568 2.127", "Ru -1.358 0.784 -2.127", "Ru 1.347 2.346 -0.001", "Ru -1.358 -2.340 -0.001", "Ru 2.706 -0.007 -0.001", "Ru 1.359 -2.340 -0.001", "Ru -2.706 -0.007 -0.001", "Ru -1.347 2.346 -0.001", "Ru -2.701 -1.566 2.131", "Ru 2.703 -1.560 -2.132", "Ru 0.005 3.122 2.131", "Ru -2.710 -1.560 -2.132", "Ru -0.004 3.127 -2.132", "Ru 2.712 -1.566 2.131", "Ru -0.009 0.005 -4.254", "Ru 0.004 -0.002 4.263", "Ru -4.050 0.778 2.129", "Ru -2.699 3.118 2.129", "Ru 4.051 0.783 -2.130", "Ru 1.347 -3.900 -2.130", "Ru 2.700 3.123 -2.130", "Ru -1.355 -3.900 -2.130", "Ru 2.709 3.118 2.129", "Ru -1.346 -3.905 2.129", "Ru 1.356 -3.905 2.128"]}, "notes_on_the_results": {"doubts": ["The two farthest sites differ by 0.027 eV, or 104% of the largest energy near the fault, so the reference is that uncertain."]}, "run_times": ["r²SCAN relaxation of the perfect crystal, in the DFT code (2 atoms): 19 s on 8 vCPUs (AMD EPYC).", "r²SCAN relaxation of a fault, with single points of it and of the perfect crystal, in the DFT code (11 atoms): 214 s on 16 vCPUs (AMD EPYC).", "a search of a guest's sites and forms on the learned potential PET-MAD (132 atoms): 63 s on 16 vCPUs (AMD EPYC).", "r²SCAN runs of the wide cell without a guest, in the DFT code, 2 runs (132 atoms): 173 to 324 s each on 16 vCPUs (AMD EPYC).", "r²SCAN relaxation and single point of a guest at one site, in the DFT code, 5 runs (132 atoms): 1,940 to 2,158 s each on 16 vCPUs (AMD EPYC).", "PBEsol search for the perfect crystal's volume, in the DFT code (2 atoms): 7 s on 8 vCPUs (AMD EPYC).", "PBEsol single points on r²SCAN's structures, in the DFT code, 4 runs (132 atoms): 562 to 1,342 s each on 16 vCPUs (AMD EPYC).", "RPBE search for the perfect crystal's volume, in the DFT code (2 atoms): 9 s on 8 vCPUs (AMD EPYC).", "RPBE single points on r²SCAN's structures, in the DFT code, 4 runs (132 atoms): 575 to 1,136 s each on 16 vCPUs (AMD EPYC)."]}